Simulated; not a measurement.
{"formula": "Zr2NbRu3", "space_group": "Cmmm", "property": "Bader charges", "method": {"name": "r²SCAN, with Bader's analysis of the density", "program": "our DFT code", "known_error": "In our tests on over 100 crystals, our DFT code's and VASP's mean charges of an element differed by 0.01 e in the median, and by about 0.3 e at most, in perchlorates, where our DFT code's match a calculation with all the electrons."}, "notes": ["Sites are numbered by element in the order of the structure's list, and are given only where an element's atoms differ by 0.05 e or more.", "A Bader charge is not an oxidation state: in a salt it's usually smaller, and in an alloy it also counts how the atoms share the space.", "Our own script averages the atoms' charges, and gives any maximum of the density on a bond between two like atoms of a non-metal or metalloid to those atoms.", "Electrons between the atoms, as in an electride, count as an atom's unless the density has a maximum there."], "values": {"mean_charges_e": {"Zr": 1.54, "Nb": 1.11, "Ru": -1.4}, "charges_of_unlike_sites_e": {"Ru1": -1.32, "Ru2": -1.44}, "mean_basin_volumes_Å3": {"Zr": 12.8, "Nb": 13.9, "Ru": 20.3}}, "structure": {"cell": {"a": 4.568, "b": 13.665, "c": 3.22}, "sites": [["Zr", "4i", 0, 0.335, 0], ["Nb", "2a", 0, 0, 0], ["Ru", "2c", 0.5, 0, 0.5], ["Ru", "4j", 0, 0.1626, 0.5]], "relaxed_in": "r²SCAN", "starting_structure": "a calculated one from the Alexandria database"}, "ground_state": {"method": "r²SCAN", "program": "our DFT code", "energy_above_hull_meV_per_atom": 38, "magnetic_order": "none"}, "run_times": {"this_property": ["Our DFT code, r²SCAN single point with Bader charges (6 atoms, 864 k-points): 19 s on 4 vCPUs (AMD EPYC)."]}}